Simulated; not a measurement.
{"formula": "Sr2TiSnO6", "space_group": "C2/m", "property": "Seebeck coefficient against doping and temperature", "of": {"carriers": "electrons"}, "method": {"name": "Boltzmann equation at a constant relaxation time, on r²SCAN's bands with spin–orbit coupling", "program": "The DFT code and BoltzTraP2 26.3.1", "known_error": "In our only tests with gaps over 1 eV in r²SCAN, on three oxides and TiCoSb, whose gaps reach 2.2 eV, it fell short of all 14 measured coefficients, typically by a third."}, "notes": ["BoltzTraP2 interpolated the bands from 350 k-points that symmetry leaves distinct, and misses further points near the edges by about 1 meV.", "Each mass is that of one parabolic band with as many electrons and the same conductivity or Seebeck coefficient.", "The values without an axis are for grains of all orientations side by side. In so low a symmetry the axes are the conductivity's principal ones, which are found anew at each doping and temperature.", "While one sign of carrier conducts, the coefficient depends on how the relaxation time changes with energy, and not on its length. The second set of values has scattering in proportion to the density of states, which in doped crystals missed measurements by more, nearly always falling short, and sometimes had the wrong sign.", "Doping only moves the Fermi level in the static crystal's bands, which is crude at 10²¹ per cm³. Phonon drag and polarons are left out, and whether the crystal can be so doped or so heated isn't calculated.", "The remaining notes are on the crystal's structure and ground state.", "In a wide-gap oxide of Ti, V, Nb, Ta, Mo or W, the gap in r²SCAN is typically 0 to 15% below the measured edge of absorption, by our tests."], "caution": "Some of these results are doubtful; see the notes after them.", "structure": {"cell": {"a": 9.726, "b": 5.62, "c": 5.651, "beta": 125.44}, "sites": [["Sr", "4i", 0.2502, 0, 0.7534], ["Ti", "2a", 0, 0, 0], ["Sn", "2d", 0, 0.5, 0.5], ["O", "4i", 0.2442, 0, 0.2974], ["O", "8j", 0.0279, 0.2447, 0.7839]], "relaxed_in": "r²SCAN", "starting_structure": "a calculated one from the Alexandria database"}, "values": {"net_doping_per_cm3": [1e+18, 1e+19, 1e+20, 1e+21], "seebeck_coefficient_microvolt_per_K": {"300 K": [-592, -402, -257, -183], "600 K": [-833, -635, -440, -259], "900 K": [-888, -690, -492, -296]}, "seebeck_coefficient_with_scattering_by_density_of_states_microvolt_per_K": {"300 K": [-447, -252, -79, 55], "600 K": [-642, -444, -248, -66], "900 K": [-732, -534, -336, -144]}, "seebeck_coefficient_by_axis_microvolt_per_K": {"best conducting": {"300 K": [-596, -405, -257, -190], "600 K": [-843, -645, -449, -264], "900 K": [-892, -694, -496, -300]}, "second": {"300 K": [-618, -428, -284, -175], "600 K": [-828, -629, -434, -253], "900 K": [-883, -684, -486, -291]}, "third": {"300 K": [-561, -369, -223, -183], "600 K": [-826, -628, -434, -260], "900 K": [-889, -690, -493, -299]}}, "conductivity_over_relaxation_time_1e18_per_ohm_m_s": {"300 K": [0.014, 0.14, 1.1, 6.5], "600 K": [0.005, 0.05, 0.49, 4.3], "900 K": [0.0034, 0.034, 0.34, 3.2]}, "conductivity_over_relaxation_time_by_axis_1e18_per_ohm_m_s": {"best conducting": {"300 K": [0.016, 0.16, 1.3, 7.5], "600 K": [0.0056, 0.056, 0.55, 5.0], "900 K": [0.0039, 0.039, 0.39, 3.8]}, "second": {"300 K": [0.014, 0.13, 1.1, 7.5], "600 K": [0.0056, 0.056, 0.55, 4.8], "900 K": [0.0037, 0.037, 0.37, 3.5]}, "third": {"300 K": [0.013, 0.12, 0.9, 4.4], "600 K": [0.0037, 0.037, 0.36, 3.2], "900 K": [0.0025, 0.025, 0.25, 2.4]}}, "fermi_level_above_the_conduction_band_bottom_eV": {"300 K": [-0.1, -0.04, 0.02, 0.1], "600 K": [-0.33, -0.22, -0.1, 0.03], "900 K": [-0.59, -0.41, -0.23, -0.05]}, "conductivity_mass_in_electron_masses": {"300 K": [2.0, 2.0, 2.6, 4.3], "600 K": [5.7, 5.7, 5.8, 6.5], "900 K": [8.3, 8.3, 8.4, 8.8]}, "seebeck_mass_in_electron_masses": {"300 K": [2.2, 2.3, 3.3, 8.2], "600 K": [6.9, 7.0, 7.1, 7.9], "900 K": [7.1, 7.1, 7.1, 7.1]}, "highest_power_factor_over_relaxation_time_1e10_W_per_m_K2_s": {"300 K": 22, "600 K": 29, "900 K": 28}, "doping_at_that_power_factor_per_cm3": {"300 K": 1e+21, "600 K": 1e+21, "900 K": 1e+21}, "seebeck_coefficient_at_that_power_factor_microvolt_per_K": {"300 K": -183, "600 K": -259, "900 K": -296}, "gap_of_these_bands_eV": 3.56}, "ground_state": {"method": "r²SCAN", "program": "dft", "energy_above_hull_meV_per_atom": 8, "magnetic_order": "none"}, "notes_on_the_results": {"notes": ["The bands have a gap of 3.56 eV, against a gap of 3.56 eV without spin–orbit coupling.", "Within 0.3 eV of their bottom, the conduction bands have minima at the zone-boundary point k = (1, 0, 0) (one valley), at the zone-boundary point k = (1, 0, 0) (one valley, 0.10 eV higher), at the zone-boundary point k = (0.5, 0.5, −0.5) (2 valleys, 0.12 eV higher), at Γ (one valley, 0.15 eV higher) and further off at other points. Here k is in the reciprocal axes of the conventional cell. Valleys with a barrier of under 15 meV between them count as one.", "The highest power factor is sought among the dopings of 10¹⁷ to 10²¹ per cm³ that give the coefficient the carriers' own sign, and leave the Fermi level within 0.5 eV of the gap. At 300, 600 and 900 K it is still rising at one of those limits."]}, "run_times": {"this_property": ["r²SCAN+SOC single point with band energies, 3 runs (10 atoms, 4×4×4 k-mesh): from 8 s (bands at 5 k-points) to 62 s (bands at 277 k-points) on 16 vCPUs (Intel Xeon), summing to 88 s.", "BoltzTraP2, band interpolation and Boltzmann transport (10 atoms, 13 bands, 350 irreducible k-points): 9 s on 4 vCPUs (AMD EPYC).", "BoltzTraP2, band interpolation and search for valleys (10 atoms, 13 bands, 350 irreducible k-points): 4 s on 4 vCPUs (AMD EPYC).", "Together these used 24 vCPU-minutes."]}}